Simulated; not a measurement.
{"formula": "Ag3Cu3P2S8", "space_group": "P1", "property": "point defect", "of": {"defect": "interstitial S"}, "method": {"name": "HSE06 supercell at one k-point, with the atoms held where r²SCAN left them after a search in PBEsol, and corrected for its size", "program": "VASP 6.6.1, with our DFT code for the band gap and the permittivities, and pydefect 0.10.1 for the correction", "known_error": "This sort of defect wasn't checked systematically, but donors' levels deeper than 0.1 eV were 0.3 eV from measured ones on average, and anion vacancies' 0.5 eV."}, "notes": ["Charges from +2 to −2 were calculated, in a supercell of 64 atoms whose images lie 11.8 Å apart. There, at one mean-value k-point, away from Γ, VASP relaxed 18 defect structures with PBEsol, and then, with r²SCAN, the best at each charge that the defect held. A relaxation stops, often at its first step in the second functional, once it is predicted to gain under 4 meV more in the first or 8 meV in the second, and that gain is counted. One that runs out of steps may have up to 50 meV left. The size correction (after Kumagai and Oba) uses a static permittivity of 9.3 to 9.9 by axis.", "Each charge's spin was chosen at a k-point that splits degenerate levels, and in PBEsol unless another came close there, so a higher one may be the true one. Only its likeliest places were calculated, so a lower one may have been missed. Only the nearest neighbours are listed, so longer bonds may be left out.", "The remaining notes are on the crystal's structure and ground state.", "r²SCAN puts Cu's and Ag's filled d levels too high, so such a compound's gap is typically 0.6 to 1.1 eV too narrow, and can close."], "values": {"host_band_gap_eV": 2.33, "stable_charges": [1, 0, -2], "transition_levels": [{"charges": "+1/0", "above_valence_band_eV": 0.39, "below_conduction_band_eV": 1.95}, {"charges": "0/-2", "above_valence_band_eV": 2.02, "below_conduction_band_eV": 0.31}]}, "structure": {"cell": {"a": 6.261, "b": 6.365, "c": 7.705, "alpha": 89.59, "beta": 89.63, "gamma": 89.48}, "sites": [["Ag", "1a", 0, 0, 0], ["Ag", "1a", 0.0079, 0.474, 0.7398], ["Ag", "1a", 0.4834, 0.2983, 0.4914], ["Cu", "1a", 0.0023, 0.4863, 0.2464], ["Cu", "1a", 0.4877, 0.8577, 0.7512], ["Cu", "1a", 0.494, 0.8416, 0.2468], ["P", "1a", 0.4944, 0.3482, 0.0019], ["P", "1a", 0.9805, 0.974, 0.4919], ["S", "1a", 0.313, 0.9351, 0.4967], ["S", "1a", 0.3624, 0.5026, 0.2161], ["S", "1a", 0.4001, 0.0326, 1.0012], ["S", "1a", 0.4005, 0.5022, 0.7772], ["S", "1a", 0.821, 0.363, 0.0141], ["S", "1a", 0.8521, 0.8471, 0.7159], ["S", "1a", 0.859, 0.8161, 0.278], ["S", "1a", 0.8894, 0.2846, 0.4752]], "relaxed_in": "r²SCAN", "starting_structure": "a calculated one from the Materials Project"}, "ground_state": {"method": "r²SCAN", "program": "our DFT code", "energy_above_hull_meV_per_atom": 6, "magnetic_order": "none"}, "notes_on_the_results": {"notes": ["VASP then ran HSE06 on five of the defect's structures and on the perfect cell, with the atoms held. Those are the states that were stable in r²SCAN or might become so, and the hybrid hasn't tested any other charge. The valence-band top is the perfect cell's highest level, moved by r²SCAN's step from its k-point to the true top, and the gap of 2.3 eV is HSE06's by our DFT code.", "As the Fermi level rises through the gap, the defect's charge goes from +1 to 0, then −2. (+1/0) lies 0.39 eV above the valence-band top and 1.95 eV below the conduction-band bottom. (0/−2) lies 2.02 eV above the valence-band top and 0.31 eV below the conduction-band bottom. It takes more than one electron at once (negative U), and there the charge −1 lies 0.28 eV higher.", "Counting from the valence-band top, the study from r²SCAN's energies, in the same gap, has (+1/0) at 0.70 eV; (0/−2) at 1.90 eV.", "At a charge of −2, it has 1 P at 2.27 Å, 1 Cu at 2.36 Å and 3 Ag at 2.48 to 2.89 Å, and one Ag atom has moved 1.8 Å off its site. At a charge of 0, it has 1 S at 2.03 Å and 1 P at 2.07 Å, and one S atom has moved 0.9 Å away from it. At a charge of +1, with one unpaired electron and 63% of the atoms' spin on two S and one Cu, it has 1 S at 1.97 Å and 1 P at 2.14 Å, and one S atom has moved 1.1 Å away from it."]}, "run_times": {"this_property": ["Our DFT code, r²SCAN single point (16 atoms, 36 k-points): 21 s on 4 vCPUs (AMD EPYC).", "Our DFT code, HSE06 single point with band energies (16 atoms, 54 k-points, bands at 4 k-points): 3.0 min on 32 vCPUs (AMD EPYC).", "Our DFT code, r²SCAN single point with band energies (16 atoms, 64 k-points, bands at 4 k-points): 13 s on 16 vCPUs (AMD EPYC).", "Our DFT code, r²SCAN DFPT Γ-point phonons, permittivity and Born charges with their ground state (16 atoms, 54 k-points, further k-points of its own for the field's response): 3.4 min on 16 vCPUs (AMD EPYC).", "pydefect, finite-size charge corrections, 27 runs: 2 to 4 s each on 4 vCPUs, summing to 67 s.", "Its runs, timed or not, include those on the perfect crystal, and the semilocal search for the defect's structures."]}}